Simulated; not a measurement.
{"material": "amorphous Si₀.₇Ca₀.₃O₁.₇ on Si", "family": "amorphous insulators on silicon, germanium and other cubic channels", "design": {"channel": "Si", "host": "Si", "guest": "Ca", "share": 0.3, "nitrogen": 0}, "what": "one cell of amorphous Si₀.₇Ca₀.₃O₁.₇", "formula": "Ca13O73Si30", "method": "Quenched from the melt with the learned potential PET-MAD, which also gave the vibrations, and relaxed with its cell in r²SCAN (our DFT code). The gap with vibrations is from one snapshot, so its difference from the gap at rest is noisy. A gap is at Γ. It passes over one filled level for every 20 anions, and up to as many empty ones that are spread over fewer than ten atoms. The optical permittivity is from r²SCAN in VASP.", "check_against_measurements": {"summary": "This method failed its check, against internal photoemission from one group on 12 channels and photoemission from seven groups on silicon. Between channels, a change in the insulator's conduction edge over the channel's valence edge was 0.68 eV off (root mean square), where 0.5 was allowed and predicting no change gives 0.70. A change of insulator was 0.69 eV off for electrons, against 0.64, and 0.87 for holes, against 0.92. Without silica, both were about twice as far off as predicting no change. Against internal photoemission, the conduction edges of insulators other than silica lay 0.5 eV too low on silicon, on average, and 0.5 eV too high on germanium. Barriers for holes were 0.7 eV too high on average, and Al₂O₃'s and HfO₂'s on silicon 0.9 to 2.3 eV too high. Nine of the alloy channels weren't compared, SiGe among them. The channel's gap, which the barrier for electrons subtracts, is unchecked, as are the density, the permittivity and the bonds.", "properties": {}}, "caveats": ["By our own rule, a cell is partly crystallised if its cations' strongest Bragg peak is over half a perfect crystal's. Glassy ones have 0.15 to 0.4 of it, and some lie between.", "The hybrid's gaps of these glasses can miss those of real films by about 2 eV either way. Silica's is 9.9 eV against a measured 8.9 (Afanas'ev and Stesmans, 2000)."], "quench_ps": 13.8, "partly_crystallised": false, "density_g_cm3": 2.352, "optical_permittivity_zz": 2.317, "gap_ev": {"r2scan": 4.855, "hse06": 5.899, "dielectric_dependent_pbe0": 8.436, "dielectric_dependent_pbe0_with_vibrations": 8.218}, "cations": {"Ca": {"anions_around": 5.308, "median_bond_angstrom": 2.347}, "Si": {"anions_around": 3.967, "median_bond_angstrom": 1.628}}, "largest_force_left_ev_angstrom": 0.255, "structure_from_learned_potential": {"lattice_angstrom": [[12.367, 0.0, 0.0], [0.0, 12.367, 0.0], [0.0, 0.0, 12.367]], "sites_fractional": [["Ca", 0.1954, 0.3778, 0.3826], ["O", 0.1683, 0.005, 0.5187], ["O", 0.0175, 0.7341, 0.3877], ["O", 0.5593, 0.4168, 0.3918], ["O", 0.4764, 0.3891, 0.9151], ["O", 0.1484, 0.7487, 0.8272], ["Ca", 0.0205, 0.8907, 0.4737], ["Ca", 0.7041, 0.5148, 0.422], ["O", 0.2396, 0.4794, 0.5231], ["Si", 0.8711, 0.0776, 0.2773], ["O", 0.3263, 0.8242, 0.2391], ["O", 0.4152, 0.5572, 0.1155], ["Si", 0.2253, 0.2887, 0.7646], ["Si", 0.1388, 0.7384, 0.6915], ["O", 0.7988, 0.1231, 0.9177], ["O", 0.2456, 0.7009, 0.0048], ["O", 0.5026, 0.8133, 0.3731], ["Si", 0.0303, 0.1579, 0.1177], ["O", 0.4618, 0.182, 0.5507], ["O", 0.6796, 0.6856, 0.3293], ["Si", 0.2481, 0.9275, 0.2029], ["Ca", 0.2704, 0.0729, 0.9641], ["O", 0.8927, 0.4559, 0.1229], ["O", 0.3497, 0.574, 0.6729], ["Ca", 0.4875, 0.949, 0.8469], ["Si", 0.2587, 0.7787, 0.9025], ["O", 0.82, 0.3339, 0.9554], ["O", 0.9173, 0.9985, 0.3644], ["O", 0.8068, 0.4544, 0.5545], ["O", 0.6513, 0.2558, 0.2818], ["O", 0.0157, 0.3895, 0.2839], ["O", 0.0108, 0.4288, 0.9387], ["O", 0.2839, 0.2854, 0.8839], ["O", 0.6834, 0.9745, 0.0308], ["Si", 0.259, 0.9761, 0.432], ["Si", 0.556, 0.3428, 0.8217], ["O", 0.3094, 0.8551, 0.4489], ["O", 0.3315, 0.3618, 0.0736], ["O", 0.1376, 0.6011, 0.6855], ["Si", 0.5408, 0.3223, 0.3069], ["Ca", 0.0049, 0.9286, 0.0444], ["O", 0.8118, 0.5098, 0.7637], ["Si", 0.7349, 0.2324, 0.9623], ["O", 0.3123, 0.4553, 0.2692], ["O", 0.2861, 0.904, 0.9054], ["O", 0.0445, 0.799, 0.6351], ["Si", 0.4601, 0.0267, 0.1146], ["Ca", 0.4125, 0.5175, 0.4445], ["O", 0.8929, 0.315, 0.7086], ["O", 0.5117, 0.9061, 0.1353], ["Ca", 0.4719, 0.6193, 0.9587], ["Si", 0.6123, 0.8666, 0.0625], ["Si", 0.7575, 0.9926, 0.9201], ["Si", 0.4256, 0.1805, 0.6763], ["O", 0.5023, 0.3748, 0.1928], ["Si", 0.6265, 0.7919, 0.3999], ["O", 0.663, 0.6045, 0.8985], ["O", 0.4827, 0.7432, 0.6582], ["Si", 0.8391, 0.4211, 0.6703], ["Si", 0.3656, 0.7023, 0.7002], ["Ca", 0.1386, 0.5561, 0.8902], ["O", 0.352, 0.6604, 0.3588], ["Si", 0.3463, 0.3869, 0.9463], ["O", 0.9717, 0.263, 0.064], ["O", 0.4943, 0.2787, 0.7306], ["O", 0.5374, 0.1072, 0.183], ["O", 0.1574, 0.8917, 0.1213], ["O", 0.0555, 0.2615, 0.4386], ["O", 0.6128, 0.4455, 0.7603], ["O", 0.2737, 0.2399, 0.4582], ["O", 0.1956, 0.9718, 0.3151], ["O", 0.8807, 0.5591, 0.3181], ["O", 0.9399, 0.0669, 0.1576], ["O", 0.6909, 0.7852, 0.1315], ["O", 0.8715, 0.7517, 0.2296], ["O", 0.0941, 0.1002, 0.0214], ["Si", 0.9567, 0.6741, 0.2971], ["O", 0.0867, 0.2023, 0.2287], ["Si", 0.3863, 0.18, 0.4428], ["Si", 0.3913, 0.439, 0.1662], ["Si", 0.6573, 0.1573, 0.196], ["O", 0.4513, 0.0583, 0.9898], ["O", 0.4497, 0.2368, 0.3449], ["O", 0.3661, 0.7236, 0.8311], ["Si", 0.9265, 0.3794, 0.0216], ["O", 0.3319, 0.021, 0.1541], ["O", 0.3035, 0.5021, 0.9118], ["O", 0.563, 0.5924, 0.5214], ["O", 0.7087, 0.8722, 0.3333], ["O", 0.8589, 0.9104, 0.9294], ["O", 0.0357, 0.5982, 0.2128], ["O", 0.6496, 0.7836, 0.5288], ["O", 0.5711, 0.8023, 0.9572], ["O", 0.3008, 0.2308, 0.6756], ["Ca", 0.7265, 0.7785, 0.851], ["Si", 0.5889, 0.6888, 0.6001], ["O", 0.6813, 0.955, 0.8219], ["O", 0.6431, 0.2635, 0.877], ["Si", 0.9557, 0.4913, 0.2311], ["O", 0.6715, 0.6544, 0.6992], ["Si", 0.7445, 0.7752, 0.2488], ["O", 0.2634, 0.7672, 0.6518], ["Si", 0.687, 0.5503, 0.7856], ["Ca", 0.1444, 0.1748, 0.5669], ["Si", 0.2316, 0.5145, 0.6452], ["Ca", 0.2699, 0.6478, 0.1839], ["O", 0.2049, 0.4149, 0.7296], ["O", 0.364, 0.0529, 0.418], ["O", 0.7453, 0.0713, 0.2392], ["O", 0.1172, 0.2187, 0.7607], ["Ca", 0.9669, 0.2348, 0.8472], ["O", 0.4266, 0.071, 0.7398], ["O", 0.8887, 0.2085, 0.3048], ["Si", 0.374, 0.7859, 0.3592], ["Si", 0.007, 0.2587, 0.3217], ["O", 0.695, 0.2116, 0.082]]}, "structure_after_r2scan": {"lattice_angstrom": [[11.942, -0.148, 0.362], [-0.148, 11.436, 0.386], [0.362, 0.386, 13.112]], "sites_fractional": [["Ca", 0.2152, 0.4245, 0.3761], ["O", 0.1282, 0.9969, 0.5086], ["O", 0.9699, 0.7256, 0.4046], ["O", 0.54, 0.4128, 0.3903], ["O", 0.4837, 0.3366, 0.9084], ["O", 0.1198, 0.7402, 0.8243], ["Ca", 0.9697, 0.8883, 0.4887], ["Ca", 0.7014, 0.4959, 0.4183], ["O", 0.2022, 0.4504, 0.5511], ["Si", 0.8516, 0.0769, 0.2958], ["O", 0.3195, 0.794, 0.2642], ["O", 0.4059, 0.5551, 0.1036], ["Si", 0.2389, 0.287, 0.7666], ["Si", 0.1103, 0.7481, 0.6973], ["O", 0.832, 0.1327, 0.9261], ["O", 0.2264, 0.6919, 0.9848], ["O", 0.4787, 0.7753, 0.3931], ["Si", 0.0262, 0.1496, 0.1401], ["O", 0.4885, 0.1926, 0.5624], ["O", 0.6772, 0.6789, 0.3333], ["Si", 0.2506, 0.9126, 0.2259], ["Ca", 0.2706, 0.0779, 0.9772], ["O", 0.9372, 0.4842, 0.1017], ["O", 0.3201, 0.5847, 0.6671], ["Ca", 0.5443, 0.9642, 0.8473], ["Si", 0.23, 0.7861, 0.8885], ["O", 0.8366, 0.3568, 0.9612], ["O", 0.8595, 0.9811, 0.3856], ["O", 0.8236, 0.4024, 0.5105], ["O", 0.6178, 0.3009, 0.2291], ["O", 0.0141, 0.4007, 0.2824], ["O", 0.0466, 0.3867, 0.9428], ["O", 0.2759, 0.2673, 0.8857], ["O", 0.7001, 0.9573, 0.0175], ["Si", 0.2409, 0.9658, 0.446], ["Si", 0.5846, 0.3588, 0.8226], ["O", 0.2788, 0.829, 0.456], ["O", 0.3333, 0.3387, 0.0632], ["O", 0.1009, 0.6079, 0.6749], ["Si", 0.5106, 0.3223, 0.3077], ["Ca", 0.0076, 0.9068, 0.0773], ["O", 0.7884, 0.4896, 0.6918], ["Si", 0.7538, 0.2428, 0.9576], ["O", 0.2233, 0.4714, 0.2001], ["O", 0.2297, 0.9191, 0.9062], ["O", 0.0039, 0.8163, 0.6633], ["Si", 0.4647, 0.0101, 0.1054], ["Ca", 0.4126, 0.4702, 0.5149], ["O", 0.9257, 0.3097, 0.6821], ["O", 0.517, 0.8817, 0.1261], ["Ca", 0.4522, 0.6292, 0.9484], ["Si", 0.6192, 0.84, 0.0507], ["Si", 0.7954, 0.9898, 0.9232], ["Si", 0.4683, 0.2144, 0.683], ["O", 0.4036, 0.3678, 0.2468], ["Si", 0.6106, 0.7879, 0.3924], ["O", 0.8053, 0.638, 0.8382], ["O", 0.4708, 0.7532, 0.6435], ["Si", 0.8489, 0.396, 0.6246], ["Si", 0.3466, 0.7217, 0.6925], ["Ca", 0.1516, 0.5409, 0.8939], ["O", 0.322, 0.6059, 0.3992], ["Si", 0.3553, 0.3643, 0.9412], ["O", 0.949, 0.2568, 0.1012], ["O", 0.5563, 0.3215, 0.7097], ["O", 0.529, 0.1018, 0.1716], ["O", 0.1503, 0.8577, 0.1688], ["O", 0.0882, 0.2684, 0.4229], ["O", 0.6178, 0.4991, 0.8217], ["O", 0.3185, 0.2836, 0.4698], ["O", 0.2222, 0.9874, 0.3237], ["O", 0.862, 0.5602, 0.2904], ["O", 0.9358, 0.0474, 0.1921], ["O", 0.6902, 0.7544, 0.1269], ["O", 0.8654, 0.7825, 0.2295], ["O", 0.0942, 0.091, 0.0502], ["Si", 0.9373, 0.6881, 0.2988], ["O", 0.0948, 0.1994, 0.2321], ["Si", 0.4061, 0.1799, 0.468], ["Si", 0.3439, 0.4362, 0.152], ["Si", 0.6439, 0.1765, 0.1807], ["O", 0.4596, 0.0446, 0.9862], ["O", 0.4817, 0.1915, 0.3621], ["O", 0.3448, 0.7435, 0.816], ["Si", 0.9463, 0.3741, 0.0282], ["O", 0.3317, 0.998, 0.1468], ["O", 0.3281, 0.4922, 0.8991], ["O", 0.5709, 0.5762, 0.5436], ["O", 0.6663, 0.8803, 0.3012], ["O", 0.9058, 0.9149, 0.9359], ["O", 0.0378, 0.6324, 0.2207], ["O", 0.6462, 0.7935, 0.5097], ["O", 0.5711, 0.7861, 0.9527], ["O", 0.3477, 0.2862, 0.688], ["Ca", 0.8643, 0.8151, 0.7925], ["Si", 0.5882, 0.6954, 0.597], ["O", 0.7391, 0.9643, 0.8187], ["O", 0.6815, 0.2731, 0.8605], ["Si", 0.9646, 0.5064, 0.218], ["O", 0.6701, 0.6848, 0.6925], ["Si", 0.728, 0.7761, 0.2397], ["O", 0.2378, 0.7938, 0.6568], ["Si", 0.724, 0.5797, 0.766], ["Ca", 0.1564, 0.1894, 0.5592], ["Si", 0.1982, 0.5142, 0.6523], ["Ca", 0.2358, 0.6646, 0.1555], ["O", 0.1842, 0.4189, 0.7534], ["O", 0.3397, 0.053, 0.4827], ["O", 0.7331, 0.1056, 0.2445], ["O", 0.1439, 0.1945, 0.744], ["Ca", 0.9865, 0.2488, 0.829], ["O", 0.4682, 0.1025, 0.7573], ["O", 0.8974, 0.2049, 0.3293], ["Si", 0.347, 0.7427, 0.3809], ["Si", 0.0223, 0.2621, 0.3231], ["O", 0.688, 0.213, 0.0637]]}, "run_times": ["r²SCAN and HSE06 on the channel's crystal in our DFT code (8 atoms): 26 s on 16 vCPUs (Intel Xeon).", "melt, quench and vibrations of the glass with PET-MAD, 6 runs (116 atoms): 2,373 to 3,043 s each on 4 vCPUs (AMD EPYC).", "r²SCAN relaxation of the glass in our DFT code, 6 runs (116 atoms): 282 to 1,093 s each on 16 vCPUs (AMD EPYC, Intel Xeon).", "levels of the glass in our DFT code, once with HSE06 and twice with dielectric-dependent PBE0, 6 runs (116 atoms): 269 to 482 s each on 16 vCPUs (AMD EPYC, Intel Xeon).", "melt and quench of the insulator on the channel with PET-MAD, 10 runs (231 atoms): 1,074 to 1,329 s each on 16 vCPUs (AMD EPYC).", "r²SCAN relaxation of the stack in our DFT code, 10 runs (231 atoms): 132 to 543 s each on 16 vCPUs (AMD EPYC, Intel Xeon)."]}